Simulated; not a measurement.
{"step": "SiFI2* → SiFI* + I*", "face": "HfSi(210)", "about": "Part of a network of reactions for the thermal atomic layer deposition of HfSi on itself. The slab was cut from the crystal at rev-vdW-DF2's lattice (a = 6.878, b = 3.778, c = 5.234 Å), and is 6.0 Å thick, with its lowest 42% of atoms held and Si outermost. In rev-vdW-DF2 it had the lowest surface energy of 39 endings of 9 low-index faces that aren't polar, each in its smallest cell, at chemical potentials midway between those of the film's equilibria with its two neighbouring solids. In rev-vdW-DF2's tests of this slab with Cl, CO and an adatom, a finer k-mesh than the energies' moved an energy of adsorption by up to 0.004 eV (0.2%), a wider cell (where the site was the same) by 0.009 eV (0.5%), and more held layers by 0.07 eV (4.1%), where the percentages are of those energies' mean size.", "method": "Plane-wave PAW DFT in our DFT code. rev-vdW-DF2 made the structures and vibrations, from starts that learned potentials proposed, and r²SCAN+rVV10, optB88-vdW and RPBE are single points on those structures. optB88-vdW is close kin to rev-vdW-DF2, so their agreement shows little, and RPBE has no dispersion, so it binds large fragments too weakly. A star marks what is adsorbed. Each fragment is alone in its cell on a clean face, where a film that grows is crowded and rough. Energies are electronic, with no zero-point energy unless they say so. The slab is Hf24Si24, with its lowest 20 atoms held, in a cell of 1.07 nm² by 22.5 Å, with a dipole correction. Its k-mesh is 2×2 shifted for structures and 3×3 for energies, which are extrapolated from a Gaussian smearing of 0.2 eV. Each energy had a search for lower electronic states. rev-vdW-DF2's also tested for a magnet, and the other methods have spin only where it found one. Wavenumbers are with the slab held still, so by the reduced mass the stretch of a bond to one of its atoms is too low, by up to about half where that atom is much the lighter. Reactants and products are each at their lowest found, and apart, from runs that aren't among those timed here. Atoms count as bonded within 1.22 times the sum of their covalent radii plus 0.1 Å, and hollows of different stacking aren't told apart.", "search": "The learned potential PET-MAD began 18 scans and 40 guesses with the bonds half made, and refined the lowest, which it also tried at 24 other places. Another learned potential climbed from 32 copies of the lowest tops. DFT tried 3 of the lowest paths, and a lower one may exist. Moves between sites and conformers are taken to be faster than the step. One calculator jumped between all these structures, which is the likely cause of any warning on its trajectory's energy.", "known_errors": ["Against 15 barriers of small molecules on Ru, Rh, Ir and NiAl, derived from measurements (three are those of functionals that match molecular beams, one of them RPBE), the mean absolute error was 0.41 eV (46% of the mean size) in rev-vdW-DF2, 0.50 (55%) in r²SCAN+rVV10, 0.35 (39%) in optB88-vdW and 0.16 (18%) in RPBE. On average rev-vdW-DF2 put the 7 from the gas 0.56 eV (77%) too low, the 5 splittings on the surface 0.29 eV (31%) too low and the 3 recombinations 0.28 eV (22%) too high. In rev-vdW-DF2, 29 differences between them of over 0.2 eV (0.87 on average) were 58% off, and 86% had the right sign. So rev-vdW-DF2 missed our pass mark (0.2 eV and 25%, with differences under 50% off and 85% right in sign). RPBE met it. Trends between faces are barely tested. No measured case had a halogen, a precursor or a large ligand, or was on Mo or a silicide.", "A random 162 steps were searched again on PET-MAD alone, about three times as hard and from another seed. In rev-vdW-DF2 its top was over 0.1 eV lower (about 14% of a typical barrier) in 24, and that much higher in 11. Only 10 of the lower ones were converged saddles that lead to the products, and those were at most 0.5 eV lower.", "As a test of the program alone, VASP made r²SCAN+rVV10 single points on the same structures for 1099 steps of smaller fragments without spin. Its barriers differed from our DFT code's by a mean 0.004 eV (0.6% of their mean size), and by at most 0.03."], "outcome": "The top is a saddle that was converged on DFT's forces, with a negative curvature along its mode. DFT relaxations from its two sides gave the structures before and after it. Those could stop at 0.05 eV/Å, so either may be a shelf and no true minimum.", "top_above_the_reactants_eV": {"rev-vdW-DF2": 0.08, "r²SCAN+rVV10": 0.1, "optB88-vdW": 0.08, "RPBE": 0.08, "range": "0.02 eV, of values near zero (0.02 eV without RPBE)"}, "reaction_energy_eV": {"rev-vdW-DF2": 0.05, "r²SCAN+rVV10": -0.02, "optB88-vdW": 0.04, "RPBE": -0.09, "range": "0.14 eV, of values near zero (0.07 eV without RPBE)", "signs": "differ, but only by RPBE's"}, "rates": {"about": "By transition-state theory, at kT/h over the highest in free energy of the top and the two sides, with no tunnelling, diffusion or count of equivalent paths. Where two fragments meet, a constant is per site, and is to be multiplied by both coverages. The adsorbate's atoms vibrate harmonically on a rigid slab, with imaginary modes and those under 50 cm⁻¹ raised to that, which understates the entropy of what is loosely bound.", "°C": [200, 300, 400], "forward": {"rev-vdW-DF2_zero_point_change_to_the_top_eV": -0.01, "rev-vdW-DF2_prefactor_over_the_top_at_300_°C_per_s": "3.3e+12", "log10_rate_constant_per_s": {"rev-vdW-DF2": [11.7, 11.8, 12.0], "r²SCAN+rVV10": [11.5, 11.7, 11.8], "optB88-vdW": [11.8, 11.9, 12.0], "RPBE": [11.7, 11.9, 12.0], "range": [0.3, 0.2, 0.2], "range_without_RPBE": [0.3, 0.2, 0.2]}}, "backward": {"rev-vdW-DF2_zero_point_change_to_the_top_eV": -0.01, "rev-vdW-DF2_prefactor_over_the_top_at_300_°C_per_s": "2.9e+12", "log10_rate_constant_per_s": {"rev-vdW-DF2": [12.2, 12.2, 12.3], "r²SCAN+rVV10": [11.3, 11.5, 11.6], "optB88-vdW": [12.2, 12.2, 12.3], "RPBE": [10.7, 11.0, 11.2], "range": [1.5, 1.2, 1.1], "range_without_RPBE": [0.9, 0.7, 0.7]}}}, "in_rev-vdW-DF2": {"apart": {"SiFI2*": "Si to 1 Hf; I to 1 Hf (×2)", "SiFI*": "Si to 2 Hf and 1 Si; I to 1 Hf", "I*": "I to 1 Hf"}, "along_the_path": {"before": {"eV_against_the_top_on_the_structures_mesh": -0.09, "parting_Si2–I3_Å": 2.74, "bonded": "Si to 1 Hf; I to 1 Hf (×2)"}, "top": {"eV_against_the_top_on_the_structures_mesh": 0.0, "parting_Si2–I3_Å": 3.38, "bonded": "Si to 1 Hf; I to 1 Hf (×2)"}, "after": {"eV_against_the_top_on_the_structures_mesh": -0.08, "parting_Si2–I3_Å": 4.51, "bonded": "Si to 2 Hf and 1 Si; I to 1 Hf (×2)"}}, "at_the_top": {"bonds_to_the_slab_Å": {"Si2–Hf(s)": [2.58], "I3–Hf(s)": [2.83], "I4–Hf(s)": [2.96]}, "own_bonds_Å": {"F1–Si2": 1.62, "Si2–I4": 2.65}, "bader_charge_e": -0.82, "bader_charges_e": {"F1": -0.86, "Si2": 0.98, "I3": -0.5, "I4": -0.43}, "work_function_eV": {"clean": 4.4, "with_it": 4.94}, "d_band_centre_of_the_bonded_atoms_when_clean_eV": 1.4, "largest_move_of_a_slab_atom_Å": 0.22, "wavenumbers_cm-1": "63i 29 38 39 58 98 113 146 158 168 293 809", "structure_Å": "F1 0.00 0.00 2.95; Si2 -0.82 -0.55 1.67; I3 -1.15 -3.78 2.59; I4 -3.26 -0.10 2.59; Hf(s) -0.37 -0.83 -0.86; Hf(s) -1.02 -4.11 -0.22; Hf(s) -3.41 0.53 -0.30"}}, "run_times": ["a search for a fragment's poses with the learned potential PET-MAD (52 atoms): 198 s on 16 vCPUs (AMD EPYC).", "a search for a step's saddles with the learned potential PET-MAD (52 atoms): 300 s on 16 vCPUs (AMD EPYC).", "rev-vdW-DF2 search for a saddle and its ends in our DFT code, with the learned potential PET-MAD choosing the steps (52 atoms): 591 s on 16 vCPUs (Intel Xeon).", "rev-vdW-DF2 relaxation of a slab in our DFT code (48 atoms): 69 s on 16 vCPUs (Intel Xeon).", "rev-vdW-DF2 single point on a slab in our DFT code, with a search for lower electronic states, 3 runs (48 to 52 atoms): 25 to 248 s each on 16 vCPUs (AMD EPYC, Intel Xeon).", "r²SCAN+rVV10 single point on a slab in our DFT code, with a search for lower electronic states, 2 runs (48 to 52 atoms): 90 to 91 s each on 16 vCPUs (AMD EPYC).", "optB88-vdW single point on a slab in our DFT code, with a search for lower electronic states, 2 runs (48 to 52 atoms): 35 to 50 s each on 16 vCPUs (AMD EPYC).", "RPBE single point on a slab in our DFT code, with a search for lower electronic states, 2 runs (48 to 52 atoms): 24 to 35 s each on 16 vCPUs (AMD EPYC).", "searches for saddles and their ends with a learned potential, and not DFT (52 atoms): 21 s on one shared H100.", "rev-vdW-DF2 force constants of an adsorbate by finite differences in our DFT code (52 atoms): 283 s on 16 vCPUs (AMD EPYC)."]}